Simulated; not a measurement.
{"formula": "Zr6Fe7Al16", "space_group": "Fm-3m", "property": "a calculation that gave no result", "of": {"calculation": "magnetocrystalline anisotropy", "settings": {"functional": "r2SCAN", "self-consistent": false}}, "method": {"name": "magnetocrystalline anisotropy, for the crystal as relaxed in r²SCAN", "program": "dft"}, "notes": ["The remaining notes are on the crystal's structure and ground state.", "r²SCAN puts the magnetic metals Cr, Fe and Co too low in energy beside many of their compounds, so one that has been made can seem unstable, most of all where that element is among its competing phases.", "r²SCAN can give a metal moments that are too large, or that the real one lacks, and can choose the wrong order."], "caution": "The crystal's structure or ground state is in some doubt; see the notes after the results.", "structure": {"cell": {"a": 12.153}, "sites": [["Zr", "24e", 0.2982, 0, 0], ["Fe", "4a", 0, 0, 0], ["Fe", "24d", 0, 0.25, 0.25], ["Al", "32f", 0.1184, 0.1184, 0.1184], ["Al", "32f", 0.3354, 0.3354, 0.3354]], "relaxed_in": "r²SCAN", "starting_structure": "a guess, made by putting other elements into a known structure and scaling its cell"}, "ground_state": {"method": "r²SCAN", "program": "dft", "energy_above_hull_meV_per_atom": 46, "magnetic_order": "ferrimagnetic", "kind_of_order_is_decided_in_this_method": false}, "notes_on_the_results": {"notes": ["The anisotropy is not settled, since the spins' response to spin–orbit coupling comes out unstable. An unstable response may be the method's fault, or the calculated collinear order may be no minimum.", "The remaining notes are on the crystal's structure and ground state.", "The magnetic order is undecided, since the lowest states are too close to rank with confidence.", "A non-collinear magnetic order, of which none was calculated, is likely to be lower.", "In its magnetic order, a distortion strains the crystal by up to 0.5% and shifts atoms by up to 0.03 Å, which is averaged out in the structure that is given."]}, "run_times": {"this_calculation": ["r²SCAN single point with force-theorem magnetic anisotropy, stopped by an error, 3 runs (29 atoms, 5×5×5 k-mesh, spin-polarised): 68 s to 2.6 min each on 16 vCPUs, summing to 5.6 min."]}}